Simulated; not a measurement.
{"formula": "LiCeSi2", "space_group": "Pnma", "property": "Bader charges", "method": {"name": "r²SCAN, with Bader's analysis of the density", "program": "our DFT code", "known_error": "In our tests on over 100 crystals, our DFT code's and VASP's mean charges of an element differed by 0.01 e in the median, and by about 0.3 e at most, in perchlorates, where our DFT code's match a calculation with all the electrons."}, "notes": ["Sites are numbered by element in the order of the structure's list, and are given only where an element's atoms differ by 0.05 e or more.", "A Bader charge is not an oxidation state: in a salt it's usually smaller, and in an alloy it also counts how the atoms share the space.", "Our own script averages the atoms' charges, and gives any maximum of the density on a bond between two like atoms of a non-metal or metalloid to those atoms.", "Electrons between the atoms, as in an electride, count as an atom's unless the density has a maximum there.", "The remaining notes are on the crystal's structure and ground state.", "r²SCAN leaves the 4f electron of trivalent Ce at the Fermi level, which can make an insulator a metal. A partly filled 4f shell has several states in r²SCAN, and a calculation can end in one that is up to 0.1 eV per atom above the lowest.", "r²SCAN can give a metal moments that are too large, or that the real one lacks, and can choose the wrong order."], "structure": {"cell": {"a": 7.781, "b": 3.877, "c": 10.629}, "sites": [["Li", "4c", 0.0045, 0.25, 0.109], ["Ce", "4c", 0.3632, 0.25, 0.8653], ["Si", "4c", 0.2707, 0.25, 0.5734], ["Si", "4c", 0.3336, 0.25, 0.1792]], "relaxed_in": "r²SCAN", "starting_structure": "a calculated one from the Materials Project"}, "values": {"mean_charges_e": {"Li": 0.85, "Ce": 1.39, "Si": -1.12}, "charges_of_unlike_sites_e": {"Si1": -1.2, "Si2": -1.04}, "mean_basin_volumes_Å3": {"Li": 3.6, "Ce": 22.5, "Si": 27.1}}, "ground_state": {"method": "r²SCAN", "program": "our DFT code", "energy_above_hull_meV_per_atom": 0, "magnetic_order": "antiferromagnetic"}, "run_times": {"this_property": ["Our DFT code, r²SCAN single point with Bader charges (32 atoms, 150 k-points, spin-polarised): 8.1 min on 16 vCPUs (AMD EPYC)."]}}